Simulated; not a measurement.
{"formula": "Y4MgPt", "space_group": "F-43m", "property": "magnetic moments under pressure", "method": {"name": "r²SCAN, from cells of slightly less and more volume with the shape and atoms relaxed, at 0 K", "program": "dft", "known_error": "In our tests of r²SCAN on three strongly magnetic metals, the net moment's fall with pressure was within 12% of the measured one in two of them, but three times too small in YFe₂, and in 29 crystals whose d ln m/d ln V was 1 or more, another meta-GGA found no magnetic order in half, and typically differed by a factor of two in the rest."}, "notes": ["The values leave out spin–orbit coupling."], "caution": "The crystal's structure or ground state is in some doubt; see the notes after the results.", "values": {"log_moment_slope_with_log_volume": 10.9, "hydrostatic_bulk_modulus_GPa": 55.4}, "structure": {"cell": {"a": 13.868}, "sites": [["Y", "16e", 0.0983, 0.0983, 0.0983], ["Y", "24f", 0.3148, 0, 0], ["Y", "24g", 0.5605, 0.25, 0.25], ["Mg", "16e", 0.3292, 0.3292, 0.3292], ["Pt", "16e", 0.892, 0.892, 0.892]], "relaxed_in": "r²SCAN", "starting_structure": "a calculated one from the Materials Project"}, "ground_state": {"method": "r²SCAN", "program": "dft", "energy_above_hull_meV_per_atom": 0, "magnetic_order": "ferromagnetic", "kind_of_order_is_decided_in_this_method": false}, "notes_on_the_results": {"notes": ["With 2% less and more volume (steps of 0.02 in ln V), and the shape and atoms relaxed, in the same magnetic order, the pressure changes by +1.15 and −1.07 GPa, which is a bulk modulus of 55.4 GPa.", "The integral of the spin density's size, which is 0.11 μB per atom, changes by −20.12% when squeezed and by +23.58% when stretched, so d ln m/d ln V is 10.92. The net moment changes by −0.125 and +0.150 μB per formula unit.", "The remaining notes are on the crystal's structure and ground state.", "The magnetic order is undecided, since a rougher run with opposed spins, which are slight within the atomic spheres, ended near or below parallel spins and wasn't followed up. DFT often gives a metal weak moments that the real one lacks, so this one's may not be real."]}, "run_times": {"this_property": ["r²SCAN relaxation in a fixed cell, 3 runs (24 atoms, 5×5×5 k-mesh, spin-polarised): from 61 s (2 steps) to 3.9 min (4 steps) on 16 vCPUs, summing to 7.8 min."]}}